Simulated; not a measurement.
{"formula": "Ta2O3(SeO3)2", "space_group": "P2_1/c", "property": "relaxed structure and formation energy", "method": {"name": "r²SCAN", "program": "dft", "known_error": "On oxides and halides in our tests, it missed measured formation enthalpies by 0.07 eV per atom and volumes by 1% on average. Its competing phases and elements may have used any of our builds. Put on one zero, their energies agreed within 0.13 meV per atom in nine of ten, but about one magnetic run in fifty ended in another state."}, "notes": ["A learned potential took the relaxation's first steps, and DFT finished it. No distortion of lower symmetry was looked for, except any that an order of spins or orbitals brings, so the crystal may be unstable against one.", "The values with spin–orbit coupling rest on a further run, with no atom moved. All the others leave it out.", "The hull is built from a list of measured and predicted phases of these elements, in the same method. Most of those were relaxed by a learned potential and then loosely by DFT, which in a few left the potential's cell as it was.", "In our tests the cohesive energies of 22 transition metals missed by 0.4 eV per atom on average, and a compound carries its elements' errors in proportion.", "A label such as Ta1 counts that element's sites, in the structure's order.", "The formation energy is relative to bcc Ta, trigonal Se and O₂ molecules.", "Our list of phases has no other structure of this formula, so none was compared.", "In a wide-gap oxide of Ti, V, Nb, Ta, Mo or W, the gap in r²SCAN is typically 0 to 15% below the measured edge of absorption, by our tests."], "values": {"formation_energy_eV_per_atom": -2.035, "energy_above_hull_meV_per_atom": 0, "cohesive_energy_eV_per_atom": 5.62, "band_gap_eV": 3.68, "gap_is_direct": false, "least_direct_gap_eV": 3.7, "density_g_per_cm3": 5.85, "volume_Å3_per_atom": 14.5, "magnetic_order": "none", "formation_energy_with_spin_orbit_eV_per_atom": -2.031, "band_gap_with_spin_orbit_eV": 3.58, "least_direct_gap_with_spin_orbit_eV": 3.58, "dimensions_of_bonding": 3, "is_polar": false, "nearest_neighbours_Å": {"Se–O": 1.69, "Ta–O": 1.89}, "neighbours": {"Ta1 and Ta2": "6 O at 1.89 to 2.09 Å [TaO₆ octahedron, angles 82 to 101°]", "Se1 and Se2": "3 O at 1.69 to 1.72 Å [SeO₃ trigonal pyramid]", "O1 and O2": "2 Ta at 1.89 to 1.90 Å (180° apart)", "O3, O4, O7, O8, O9 and O10": "1 Se at 1.69 to 1.72 Å and 1 Ta at 2.01 to 2.09 Å (Se–O–Ta 126 to 157°)", "O5 and O6": "2 Ta at 1.90 to 1.92 Å (148 to 152° apart)"}, "shortest_distances_of_other_pairs_Å": {"Ta–Ta": 3.67}, "lowest_mixture_of_other_formulas": [{"formula": "Ta2O5", "space_group": "C2/c", "share_of_atoms": 0.538, "formation_energy_eV_per_atom": -3.09, "structure_is_by_analogy": true}, {"formula": "SeO2", "space_group": "P4_2/mbc", "share_of_atoms": 0.462, "formation_energy_eV_per_atom": -0.705, "structure_is_from": "the Materials Project"}], "energy_above_that_mixture_meV_per_atom": -46}, "structure": {"cell": {"a": 7.194, "b": 7.455, "c": 14.436, "beta": 103.2}, "sites": [["Ta", "4e", 0.0529, 0.2032, 0.9317], ["Ta", "4e", 0.3712, 0.0035, 0.6011], ["Se", "4e", 0.1443, 0.6169, 0.8114], ["Se", "4e", 0.443, 0.0674, 0.8367], ["O", "2a", 0, 0, 0], ["O", "2d", 0.5, 0, 0.5], ["O", "4e", 0.0952, 0.5863, 0.6916], ["O", "4e", 0.1201, 0.0972, 0.3474], ["O", "4e", 0.1667, 0.6631, 0.0552], ["O", "4e", 0.2175, 0.1989, 0.5433], ["O", "4e", 0.2842, 0.0601, 0.9066], ["O", "4e", 0.2914, 0.0481, 0.726], ["O", "4e", 0.3861, 0.6433, 0.8283], ["O", "4e", 0.4833, 0.21, 0.3338]], "relaxed_in": "r²SCAN", "before_relaxation": {"source": "a guess, made by putting other elements into another crystal's structure, and relaxing or resizing it with learned potentials", "space_group": "P2_1/c", "cell": {"a": 7.161, "b": 7.495, "c": 14.512, "beta": 103}, "sites": [["Ta", "4e", 0.0519, 0.202, 0.9305], ["Ta", "4e", 0.3712, 0.0052, 0.6009], ["Se", "4e", 0.1412, 0.6174, 0.8123], ["Se", "4e", 0.4444, 0.0739, 0.8344], ["O", "2a", 0, 0, 0], ["O", "2d", 0.5, 0, 0.5], ["O", "4e", 0.0947, 0.588, 0.6927], ["O", "4e", 0.1174, 0.0967, 0.347], ["O", "4e", 0.1701, 0.6654, 0.0563], ["O", "4e", 0.214, 0.1962, 0.5415], ["O", "4e", 0.2853, 0.065, 0.9049], ["O", "4e", 0.2909, 0.0546, 0.7247], ["O", "4e", 0.3847, 0.6442, 0.8302], ["O", "4e", 0.4808, 0.2041, 0.3314]]}}, "notes_on_the_results": {"notes": ["Through its 6 O, each Ta shares corners with 3 Ta (Ta–O–Ta 148 to 180°) and 3 Se. Through its 3 O, each Se shares corners with 3 Ta.", "The relaxed crystal is itself among the listed phases, one built by analogy with a form of Ta₂Te₂O₉.", "No moments survive from a start with parallel spins.", "The band gap is indirect, from a point near k = (0.11, 0.42, −0.41) to a point near k = (0.39, 0.23, −0.61). At their nearest, the two edges' k-points lie 0.29 Å⁻¹ apart. The least direct gap lies at a point near k = (0.43, 0.29, −0.65). Here k is in the reciprocal axes of the conventional cell."]}, "run_times": {"relaxation_and_ground_state": ["The learned potential PET-MAD, first guess at the structure, which DFT may not use (52 atoms): 37 s on 4 vCPUs (AMD EPYC).", "r²SCAN single point, 3 runs (52 atoms): from 10 s (12 k-points) to 24 s (60 k-points) on 16 vCPUs (AMD EPYC), summing to 55 s.", "r²SCAN relaxation (52 atoms, 18 k-points, 7 steps): 32 s on 16 vCPUs (AMD EPYC).", "r²SCAN single point with band energies, 4 runs (52 atoms, 18 k-points): from 17 s (bands at 15 k-points) to 49 s (bands at 67 k-points) on 16 vCPUs (AMD EPYC), summing to 2.3 min.", "r²SCAN+SOC single point with band energies (52 atoms, 12 k-points, bands at 14 k-points): 57 s on 16 vCPUs (AMD EPYC).", "Together these used 77 vCPU-minutes."]}}